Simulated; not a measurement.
{"formula": "HfMn6Si6", "space_group": "P6/mmm", "property": "electric field gradients and quadrupole couplings", "method": {"name": "r²SCAN", "program": "dft", "known_error": "In our tests on 74 crystals, none a known magnet or with a U, 83 quadrupole couplings lay typically 10% from the measured ones, but small ones can be far off, and in four salts with nearly degenerate d orbitals Fe's Mössbauer splittings were mostly 1.6 to 3 times too large."}, "notes": ["The gradients are for atoms at rest. Vzz is the tensor's principal value of largest size. A coupling is the size of eQVzz/h, for the isotope's tabulated quadrupole moment Q (Stone, IAEA, INDC(NDS)-0833, 2021). A site's number counts its element's sites in the structure's order.", "Spin–orbit coupling is left out, which can move the gradients at and beside Hf. In our tests it moved some heavy elements' by next to nothing, and Bi's in Bi₂Se₃ by over half.", "The gradients are those of the magnetic state, whose order, uneven filling of the orbitals or slight distortion can give a site a gradient or an asymmetry that the structure's symmetry forbids. Where it makes a site's atoms differ, the largest is given. An NQR line leaves out the hyperfine field of that order, which would split it.", "The remaining notes are on the crystal's structure and ground state.", "r²SCAN can give a metal moments that are too large, or that the real one lacks, and can choose the wrong order."], "caution": "Some of these results are doubtful; see the notes after them.", "structure": {"cell": {"a": 4.96, "c": 7.856}, "sites": [["Hf", "1a", 0, 0, 0], ["Mn", "6i", 0.5, 0, 0.2492], ["Si", "2c", "1/3", "2/3", 0], ["Si", "2d", "1/3", "2/3", 0.5], ["Si", "2e", 0, 0, 0.3453]], "relaxed_in": "r²SCAN", "starting_structure": "a calculated one, made by putting other elements into a structure from the Materials Project or the Crystallography Open Database and relaxing it with the learned potential PET-OMat"}, "values": {"sites": {"Hf": {"Vzz_1e21_V_per_m2": -2.32, "asymmetry": 0.0, "isotope": "177Hf", "quadrupole_coupling_size_MHz": 189, "highest_NQR_line_MHz": 40.5}, "Mn": {"Vzz_1e21_V_per_m2": -6.2, "asymmetry": 0.35, "Vzz_axis": "at right angles to c", "isotope": "55Mn", "quadrupole_coupling_size_MHz": 49.5, "highest_NQR_line_MHz": 14.5}, "Si1": {"Vzz_1e21_V_per_m2": -5.03, "asymmetry": 0.0}, "Si2": {"Vzz_1e21_V_per_m2": -7.31, "asymmetry": 0.0}, "Si3": {"Vzz_1e21_V_per_m2": -2.57, "asymmetry": 0.0}}}, "ground_state": {"method": "r²SCAN", "program": "dft", "energy_above_hull_meV_per_atom": 3, "magnetic_order": "antiferromagnetic"}, "notes_on_the_results": {"notes": ["By Löwdin's projections, Mn's d orbitals hold 5.96 electrons, and dxy + dx²−y² − (dxz + dyz)/2 − dz² is −0.08, with z along the axis of Vzz. These counts move charge from anions to cations, so they compare only between sites with like neighbours, and to about 0.03 electron. A positive imbalance makes Vzz more positive, but uneven p orbitals, which aren't counted, often outweigh it.", "At Hf, Si1, Si2 and Si3, a coarser mesh of k-points may change the gradient by up to a quarter, or by 0.04 × 10²¹ V/m² where it is small."]}, "run_times": {"this_property": ["r²SCAN single point with electric field gradients, 2 runs (26 atoms, spin-polarised): 17 s (243 k-points) and 30 s (484 k-points) on 16 vCPUs (AMD EPYC).", "r²SCAN single point (26 atoms, 400 k-points, spin-polarised): 38 s on 16 vCPUs (AMD EPYC).", "Together these used 23 vCPU-minutes."]}}